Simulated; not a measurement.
{"formula": "YPdBi", "space_group": "F-43m", "property": "Raman spectrum", "method": {"name": "harmonic modes at Γ, from force constants, Born charges and Raman tensors by perturbation theory in r²SCAN, with Placzek's formula for a powder's areas at 532 nm and 300 K, off resonance", "program": "The DFT code, with our own scripts for the modes, their symmetries and their areas", "known_error": "In our tests on 40 insulators, half of 110 measured Raman lines were met within 1.4%, and nine in ten within 7%."}, "notes": ["Strongest means of largest area. Widths aren't calculated, and a narrow line may stand taller.", "The vibrations are calculated without spin–orbit coupling, which can shift them with such heavy atoms.", "Stability away from Γ wasn't calculated.", "The remaining notes are on the crystal's structure and ground state.", "The ground state's two gaps alone don't show whether spin–orbit coupling has inverted the bands.", "Without spin–orbit coupling, the gap in r²SCAN of a compound of Pb, Bi or Po can be far wider than the real one, as it is in PbTe and Bi₂Te₃.", "With spin–orbit coupling a gap in r²SCAN is usually too narrow, unless the bands are inverted, so it needn't be nearer the real one than the gap without."], "caution": "Some of these results are doubtful; see the notes after them.", "structure": {"cell": {"a": 6.686}, "sites": [["Y", "4a", 0, 0, 0], ["Pd", "4c", 0.25, 0.25, 0.25], ["Bi", "4b", 0.5, 0.5, 0.5]], "relaxed_in": "r²SCAN", "starting_structure": "a calculated one from the Materials Project"}, "values": {"lines_allowed_by_symmetry": 2, "strongest_line_cm-1": null, "strongest_line_percent_of_area": null, "strongest_line_efficiency_1e-9_per_cm_per_sr": null, "total_efficiency_1e-9_per_cm_per_sr": null, "lines": [{"frequency_cm-1": 127, "symmetry": "T2", "area_percent_of_strongest": null, "kinetic_energy_and_motion": "Pd 47%, Bi 45%; stretches Pd–Bi"}, {"frequency_cm-1": 158, "symmetry": "T2", "area_percent_of_strongest": null, "kinetic_energy_and_motion": "Y 70%, Pd 26%"}], "optical_modes_by_where_symmetry_allows_them": {"Raman and infrared": "2T2"}, "mean_electronic_permittivity": null}, "ground_state": {"method": "r²SCAN", "program": "dft", "energy_above_hull_meV_per_atom": 0, "magnetic_order": "none"}, "notes_on_the_results": {"notes": ["In r²SCAN the crystal has almost no gap, so any laser would be in resonance.", "In r²SCAN the least direct gap is only 0.18 eV, which is too small for us to rely on the response to a field.", "In r²SCAN the least direct gap is only 0.18 eV, which is too small for us to rely on a response of third order. So the lines' areas, the permittivity and any longitudinal frequency are unsettled, and nothing that rests on them counts as a value.", "By the unsettled areas, the line of largest area, at 127 cm⁻¹ and of symmetry T2, has an efficiency of 912871 × 10⁻⁹ per cm and steradian, and 93% of the area of all the transverse lines. Together, they have 981359 in the same unit.", "With a least direct gap of only 0.18 eV in r²SCAN, the Raman strengths are rough, and in our test a gap of 1.2 eV gave ZnO the wrong strongest line. They grow fast as a gap narrows, so any error in the gap shows in them, and a laser of 2.33 eV that is near the real gap, or above it, gives other strengths, by resonance.", "Polar modes are given at their transverse frequencies, with only the Raman area that is scattered within about 15 cm⁻¹ of those. Their longitudinal and oblique waves scatter at other frequencies, up to 166 cm⁻¹, and are left out of the lines, the total and the shares."]}, "run_times": {"this_property": ["r²SCAN DFPT Γ-point phonons with their ground state (3 atoms, 8×8×8 k-mesh): 15 s on 4 vCPUs (AMD EPYC).", "r²SCAN DFPT Γ-point phonons, permittivity and Born charges with their ground state (3 atoms, 8×8×8 k-mesh, 13×13×13 k-mesh for the density and further k-points of its own for the field's response): 44 s on 4 vCPUs (AMD EPYC).", "r²SCAN DFPT Raman tensors and χ⁽²⁾ with their ground state (3 atoms, 5×5×5 k-mesh, 10×10×10 k-mesh for the density and further k-points of its own for the field's response): 1.8 min on 16 vCPUs (Intel Xeon).", "Together these used 32 vCPU-minutes."]}}